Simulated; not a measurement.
{"formula": "Fe15Rh", "space_group": "Pm-3m", "property": "electric field gradients and quadrupole couplings", "method": {"name": "r²SCAN", "program": "dft", "known_error": "In our tests on 74 crystals, none a known magnet or with a U, 83 quadrupole couplings lay typically 10% from the measured ones, but small ones can be far off, and in four salts with nearly degenerate d orbitals Fe's Mössbauer splittings were mostly 1.6 to 3 times too large."}, "notes": ["The gradients are for atoms at rest. Vzz is the tensor's principal value of largest size. A site's number counts its element's sites in the structure's order.", "The gradients are those of the magnetic state, whose order, uneven filling of the orbitals or slight distortion can give a site a gradient or an asymmetry that the structure's symmetry forbids. Where it makes a site's atoms differ, the largest is given.", "The remaining notes are on the crystal's structure and ground state.", "r²SCAN puts the magnetic metals Cr, Fe and Co too low in energy beside many of their compounds, so one that has been made can seem unstable, most of all where that element is among its competing phases.", "r²SCAN can give a metal moments that are too large, or that the real one lacks, and can choose the wrong order."], "caution": "Some of these results are doubtful; see the notes after them.", "values": {"sites": {"Fe1": {"Vzz_1e21_V_per_m2": 0.0}, "Fe2": {"Vzz_1e21_V_per_m2": 0.9, "asymmetry": 0.0, "Vzz_axis": "along ⟨100⟩"}, "Fe3": {"Vzz_1e21_V_per_m2": 0.01}, "Fe4": {"Vzz_1e21_V_per_m2": 0.38, "asymmetry": 0.0, "Vzz_axis": "along ⟨111⟩ (along its bonds to Fe and Rh)"}, "Rh": {"Vzz_1e21_V_per_m2": 0.0}}}, "structure": {"cell": {"a": 5.758}, "sites": [["Fe", "1a", 0, 0, 0], ["Fe", "3c", 0, 0.5, 0.5], ["Fe", "3d", 0.5, 0, 0], ["Fe", "8g", 0.2473, 0.2473, 0.2473], ["Rh", "1b", 0.5, 0.5, 0.5]], "relaxed_in": "r²SCAN", "starting_structure": "a guess, made by putting other elements into another crystal's structure, and relaxing or resizing it with learned potentials"}, "ground_state": {"method": "r²SCAN", "program": "dft", "energy_above_hull_meV_per_atom": 3, "magnetic_order": "ferromagnetic"}, "notes_on_the_results": {"notes": ["At Fe3, a coarser mesh of k-points changes the gradient by 94%.", "At Fe4, a coarser mesh of k-points changes the gradient by 6%.", "By Löwdin's projections, Fe2's d orbitals hold 6.77 electrons, and dxy + dx²−y² − (dxz + dyz)/2 − dz² is +0.02, with z along the axis of Vzz; Fe3's d orbitals hold 6.78 electrons, and dxy + dx²−y² − (dxz + dyz)/2 − dz² is 0.00, with z along the axis of Vzz; Fe4's d orbitals hold 6.73 electrons, and dxy + dx²−y² − (dxz + dyz)/2 − dz² is +0.06, with z along the axis of Vzz. These counts move charge from anions to cations, so they compare only between sites with like neighbours, and to about 0.03 electron. A positive imbalance makes Vzz more positive, but uneven p orbitals, which aren't counted, often outweigh it.", "At Fe3 the asymmetry comes out as 0.00, with Vzz along ⟨100⟩. Only Vzz is given as a value, and it shows only that the gradient is near zero, since in a metal so small a one may be mostly the k-mesh's noise.", "The remaining notes are on the crystal's structure and ground state.", "The ground state leaves out spin–orbit coupling, which is strong on Rh, and can change or remove the moments, and with them the order and any gap."]}, "run_times": {"this_property": ["r²SCAN single point with electric field gradients, 2 runs (16 atoms, spin-polarised): 23 s (500 k-points) and 44 s (11×11×11 k-mesh) on 16 vCPUs (AMD EPYC).", "r²SCAN single point (16 atoms, 1,024 k-points, spin-polarised): 39 s on 16 vCPUs (AMD EPYC).", "Together these used 28 vCPU-minutes."]}}